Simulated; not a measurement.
{"series": "SnSSe (Se–Sn–S from the bottom) on one layer, antiparallel, on a common lattice", "what_changes": "the lower layer", "about": "These values are gathered from the members' own records, and the series may have further members that aren't given here. A pair of members is compared in the methods that have both. The methods disagree on it if two put it in opposite orders, each by more than any stated margin, and it's otherwise too close to tell if one is within that margin. Signs are counted likewise. A percentage is null where the mean size is within the margin. Agreement between methods doesn't show that they're right.", "quantities": [{"quantity": "the size of the change in the potential's step between the two hollow stackings, in mV", "methods_and_checks": ["Plane-wave PAW DFT in VASP, for free-standing layers with static nuclei, each in its method's own structure. Any values in HSE06 or the RPA are instead single points on the r²SCAN+rVV10 structures. Each layer's type of structure is assumed, and it may never have been made in that form. r²SCAN+rVV10's steps are 10% off measured ones in bilayers and 20% in thicker stacks, for BN and dichalcogenides. It puts MoS₂'s above those of WS₂, MoSe₂ and WSe₂, where the one study of all four puts it lowest. Barriers, binding energies and gaps weren't checked against measurements, and the one wall's width that was is 51% too large. "], "members": [{"member": "GaSe", "r²SCAN+rVV10": 24.0, "LDA": 33.3, "HSE06-D3(BJ)": 19.5}, {"member": "HfSe₂", "r²SCAN+rVV10": 86.1, "LDA": 148.8, "HSE06-D3(BJ)": 72.5}, {"member": "PtSe₂", "note": "In rev-vdW-DF2 with spin–orbit coupling and LDA a gap is under 0.15 eV, or closed. So small a gap is rough, since the k-mesh and the smearing can move it by a few hundredths of an eV or more. Its own record lists a doubt.", "r²SCAN+rVV10": 160.1, "LDA": 291.5, "HSE06-D3(BJ)": 142.6}, {"member": "SnSSe (S–Sn–Se from the bottom)", "r²SCAN+rVV10": 6.0, "LDA": 34.2, "HSE06-D3(BJ)": 7.3}, {"member": "SnSe₂", "r²SCAN+rVV10": 17.3, "LDA": 54.7, "HSE06-D3(BJ)": 16.3}, {"member": "SnS₂", "r²SCAN+rVV10": 14.3, "LDA": 56.8, "HSE06-D3(BJ)": 12.4}, {"member": "ZrSe₂", "note": "In rev-vdW-DF2 with spin–orbit coupling and LDA a gap is under 0.15 eV, or closed. So small a gap is rough, since the k-mesh and the smearing can move it by a few hundredths of an eV or more. Its own record lists a doubt.", "r²SCAN+rVV10": 106.0, "LDA": 180.6, "HSE06-D3(BJ)": 91.1}, {"member": "ZrS₂", "r²SCAN+rVV10": 49.3, "LDA": 87.4, "HSE06-D3(BJ)": 36.6}], "agreement": {"margin": 1.0, "all methods": {"on_each_member's_sign": {"agree": 8, "disagree": 0}, "on_each_pair's_order": {"agree": 24, "disagree": 3, "too_close_to_tell": 1}}, "LDA against r²SCAN+rVV10": {"on_each_member's_sign": {"agree": 8, "disagree": 0}, "on_each_pair's_order": {"agree": 24, "disagree": 3, "too_close_to_tell": 1}, "mean_difference": 53.0, "mean_absolute_difference_as_percent_of_the_mean_size": 91.6, "mean_absolute_difference_in_changes_between_members_as_percent_of_their_mean_size": 66.0}, "HSE06-D3(BJ) against r²SCAN+rVV10": {"on_each_member's_sign": {"agree": 8, "disagree": 0}, "on_each_pair's_order": {"agree": 28, "disagree": 0}, "mean_difference": -8.1, "mean_absolute_difference_as_percent_of_the_mean_size": 14.6, "mean_absolute_difference_in_changes_between_members_as_percent_of_their_mean_size": 13.8}}}, {"quantity": "the barrier to sliding out of the lower hollow, in meV per cell"}, {"quantity": "the binding energy, in meV/Å²"}, {"quantity": "the spacing in the lower hollow, in Å", "methods_and_checks": ["Plane-wave PAW DFT in VASP, for free-standing layers with static nuclei, each in its method's own structure. Any values in HSE06 or the RPA are instead single points on the r²SCAN+rVV10 structures. Each layer's type of structure is assumed, and it may never have been made in that form. r²SCAN+rVV10's steps are 10% off measured ones in bilayers and 20% in thicker stacks, for BN and dichalcogenides. It puts MoS₂'s above those of WS₂, MoSe₂ and WSe₂, where the one study of all four puts it lowest. Barriers, binding energies and gaps weren't checked against measurements, and the one wall's width that was is 51% too large. "], "members": [{"member": "GaSe", "r²SCAN+rVV10": 3.259, "LDA": 2.968}, {"member": "HfSe₂", "r²SCAN+rVV10": 3.151, "LDA": 2.875}, {"member": "PtSe₂", "note": "In rev-vdW-DF2 with spin–orbit coupling and LDA a gap is under 0.15 eV, or closed. So small a gap is rough, since the k-mesh and the smearing can move it by a few hundredths of an eV or more. Its own record lists a doubt.", "r²SCAN+rVV10": 3.146, "LDA": 2.864}, {"member": "SnSSe (S–Sn–Se from the bottom)", "r²SCAN+rVV10": 3.178, "LDA": 2.822}, {"member": "SnSe₂", "r²SCAN+rVV10": 3.136, "LDA": 2.754}, {"member": "SnS₂", "r²SCAN+rVV10": 3.116, "LDA": 2.773}, {"member": "ZrSe₂", "note": "In rev-vdW-DF2 with spin–orbit coupling and LDA a gap is under 0.15 eV, or closed. So small a gap is rough, since the k-mesh and the smearing can move it by a few hundredths of an eV or more. Its own record lists a doubt.", "r²SCAN+rVV10": 3.113, "LDA": 2.82}, {"member": "ZrS₂", "r²SCAN+rVV10": 3.088, "LDA": 2.822}], "agreement": {"margin": 0.005, "all methods": {"on_each_member's_sign": {"agree": 8, "disagree": 0}, "on_each_pair's_order": {"agree": 17, "disagree": 6, "too_close_to_tell": 5}}, "LDA against r²SCAN+rVV10": {"on_each_member's_sign": {"agree": 8, "disagree": 0}, "on_each_pair's_order": {"agree": 17, "disagree": 6, "too_close_to_tell": 5}, "mean_difference": -0.311, "mean_absolute_difference_as_percent_of_the_mean_size": 9.9, "mean_absolute_difference_in_changes_between_members_as_percent_of_their_mean_size": 85.3}}}, {"quantity": "the gap in the hollow that is lower in r²SCAN+rVV10, in eV", "methods_and_checks": ["Plane-wave PAW DFT in VASP, for free-standing layers with static nuclei, each in its method's own structure. Any values in HSE06 or the RPA are instead single points on the r²SCAN+rVV10 structures. Each layer's type of structure is assumed, and it may never have been made in that form. r²SCAN+rVV10's steps are 10% off measured ones in bilayers and 20% in thicker stacks, for BN and dichalcogenides. It puts MoS₂'s above those of WS₂, MoSe₂ and WSe₂, where the one study of all four puts it lowest. Barriers, binding energies and gaps weren't checked against measurements, and the one wall's width that was is 51% too large. "], "members": [{"member": "GaSe", "r²SCAN+rVV10": 0.898, "LDA": 0.573, "HSE06": 1.342}, {"member": "HfSe₂", "r²SCAN+rVV10": 0.763, "LDA": 0.264, "HSE06": 1.17}, {"member": "PtSe₂", "note": "In rev-vdW-DF2 with spin–orbit coupling and LDA a gap is under 0.15 eV, or closed. So small a gap is rough, since the k-mesh and the smearing can move it by a few hundredths of an eV or more. Its own record lists a doubt.", "r²SCAN+rVV10": 0.867, "LDA": 0.439, "HSE06": 1.263}, {"member": "SnSSe (S–Sn–Se from the bottom)", "r²SCAN+rVV10": 1.154, "LDA": 0.652, "HSE06": 1.562}, {"member": "SnSe₂", "r²SCAN+rVV10": 1.008, "LDA": 0.571, "HSE06": 1.384}, {"member": "SnS₂", "r²SCAN+rVV10": 1.026, "LDA": 0.609, "HSE06": 1.442}, {"member": "ZrSe₂", "note": "In rev-vdW-DF2 with spin–orbit coupling and LDA a gap is under 0.15 eV, or closed. So small a gap is rough, since the k-mesh and the smearing can move it by a few hundredths of an eV or more. Its own record lists a doubt.", "r²SCAN+rVV10": 0.739, "LDA": 0.239, "HSE06": 1.093}, {"member": "ZrS₂", "r²SCAN+rVV10": 1.098, "LDA": 0.609, "HSE06": 1.482}]}]}